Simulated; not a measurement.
{"formula": "Ca3Pa2ZrN6", "space_group": "C2/m", "property": "Bader charges", "method": {"name": "r²SCAN, with Bader's analysis of the density", "program": "our DFT code", "known_error": "In our tests on over 100 crystals, our DFT code's and VASP's mean charges of an element differed by 0.01 e in the median, and by about 0.3 e at most, in perchlorates, where our DFT code's match a calculation with all the electrons."}, "notes": ["A Bader charge is not an oxidation state: in a salt it's usually smaller, and in an alloy it also counts how the atoms share the space.", "Our own script averages the atoms' charges, and gives any maximum of the density on a bond between two like atoms of a non-metal or metalloid to those atoms.", "Electrons between the atoms, as in an electride, count as an atom's unless the density has a maximum there.", "The values leave out spin–orbit coupling.", "The remaining notes are on the crystal's structure and ground state.", "Few compounds of Pa have been made, so a missing competing phase is likelier than usual.", "DFT can miss strong correlation in the 5f bands of protactinium, so the real states at the Fermi level may be quite different."], "values": {"mean_charges_e": {"Ca": 1.4, "Pa": 2.34, "Zr": 2.12, "N": -1.83}, "mean_basin_volumes_Å3": {"Ca": 12.4, "Pa": 17.0, "Zr": 12.3, "N": 15.4}}, "structure": {"cell": {"a": 5.993, "b": 10.382, "c": 5.99, "beta": 109.38}, "sites": [["Ca", "2a", 0, 0, 0], ["Ca", "4g", 0, 0.3362, 0], ["Pa", "4h", 0, 0.1668, 0.5], ["Zr", "2d", 0, 0.5, 0.5], ["N", "4i", 0.2414, 0, 0.7173], ["N", "8j", 0.2375, 0.3344, 0.7157]], "relaxed_in": "r²SCAN", "starting_structure": "a calculated one from the Alexandria database"}, "ground_state": {"method": "r²SCAN", "program": "our DFT code", "energy_above_hull_meV_per_atom": 40, "magnetic_order": "none"}, "run_times": {"this_property": ["Our DFT code, r²SCAN single point with Bader charges (12 atoms, 525 k-points): 41 s on 16 vCPUs (Intel Xeon)."]}}